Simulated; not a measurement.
{"formula": "Ca2Te3O8", "space_group": "C2/c", "property": "spin–orbit splittings at the band edges", "method": {"name": "r²SCAN with spin–orbit coupling", "program": "dft", "known_error": "In our tests on 11 semiconductors with no atom heavier than tellurium, r²SCAN's split-off energies were typically 5% under the measured ones (in Carrier and Wei, arXiv:cond-mat/0403409), while its gaps are usually too narrow, and its spin splittings have had only one test against measurement (Sakano et al., arXiv:1205.3005)."}, "notes": ["The bands, and so the gap, were made self-consistent with spin–orbit coupling, with no atom moved.", "The crystal has an inversion, which with time reversal keeps every level twofold, so no band's spins are split.", "Coordinates of k are in the reciprocal axes of the conventional cell.", "The remaining notes are on the crystal's structure and ground state.", "The gap in r²SCAN is typically 20 to 30% too narrow, by our tests."], "caution": "The crystal's structure or ground state is in some doubt; see the notes after the results.", "values": {"r²SCAN_gap_without_the_coupling_eV": 4.12, "r²SCAN_gap_with_the_coupling_eV": 4.09, "valence_top_at": "zone-boundary point k = (0.5, 0.5, −0.5)", "conduction_bottom_at": "zone-boundary point k = (0.5, 0.5, −0.5)", "valence_spin_splitting_meV": 0, "valence_spin_splitting_coefficient_α_eV_Å": 0, "conduction_spin_splitting_meV": 0, "conduction_spin_splitting_coefficient_α_eV_Å": 0}, "structure": {"cell": {"a": 13.518, "b": 5.774, "c": 12.435, "beta": 96.18}, "sites": [["Ca", "8f", 0.2272, 0.1898, 0.3534], ["Te", "4e", 0, 0.8813, 0.25], ["Te", "8f", 0.1417, 0.1729, 0.0648], ["O", "8f", 0.0666, 0.0786, 0.3509], ["O", "8f", 0.1199, 0.0971, 0.6522], ["O", "8f", 0.1973, 0.3447, 0.1825], ["O", "8f", 0.244, 0.4835, 0.974]], "relaxed_in": "r²SCAN", "starting_structure": "a guess, made by putting other elements into another crystal's structure, and relaxing or resizing it with learned potentials"}, "ground_state": {"method": "r²SCAN", "program": "dft", "energy_above_hull_meV_per_atom": 16, "magnetic_order": "none"}, "notes_on_the_results": {"notes": ["Without the coupling, neither edge is a threefold level that lies clear of the other bands, so no split-off energy is given.", "The remaining notes are on the crystal's structure and ground state.", "Another structure of this formula, one built by analogy with a form of Pb₂Te₃O₈, in space group Cmcm, lies 12 meV per atom below the crystal."]}, "run_times": {"this_property": ["r²SCAN+SOC single point with band energies (26 atoms, 24 k-points, with a search for the band edges over many further k-points): 38 s on 16 vCPUs (AMD EPYC)."]}}